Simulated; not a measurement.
{"formula": "CaMg5", "space_group": "Cmmm", "property": "relaxed structure and formation energy", "method": {"name": "r²SCAN", "program": "dft", "known_error": "On alloys and other crystals with few anions or none in our tests, it missed measured formation enthalpies by 0.05 eV per atom and volumes by 1.5% on average. Its competing phases and elements may have used any of our builds. Put on one zero, their energies agreed within 0.13 meV per atom in nine of ten, but about one magnetic run in fifty ended in another state."}, "notes": ["A learned potential took the relaxation's first steps, and DFT finished it. No distortion of lower symmetry was looked for, except any that an order of spins or orbitals brings, so the crystal may be unstable against one.", "The hull is built from a list of measured and predicted phases of these elements, in the same method. Most of those were relaxed by a learned potential and then loosely by DFT, which in a few left the potential's cell as it was.", "The states at the Fermi level are averaged over about 0.1 eV.", "A label such as Mg1 counts that element's sites, in the structure's order.", "The formation energy is relative to fcc Ca and hcp Mg."], "caution": "Some of these results are doubtful; see the notes after them.", "values": {"formation_energy_eV_per_atom": -0.008, "energy_above_hull_meV_per_atom": 57, "cohesive_energy_eV_per_atom": 1.78, "band_gap_eV": 0.0, "states_at_fermi_level_per_eV_per_atom": 0.54, "unenhanced_sommerfeld_coefficient_mJ_per_K2_per_mol_of_atoms": 1.27, "density_g_per_cm3": 1.76, "volume_Å3_per_atom": 25.39, "magnetic_order": "none", "dimensions_of_bonding": 3, "is_polar": false, "nearest_neighbours_Å": {"Mg–Mg": 3.05, "Ca–Mg": 3.3}, "neighbours": {"Ca": "12 Mg (4 at 3.30, 4 at 3.33 and 4 at 3.43 Å) [cuboctahedron]", "Mg1": "8 Mg (4 at 3.29 and 4 at 3.35 Å) and 4 Ca at 3.43 Å [cuboctahedron]", "Mg2": "10 Mg at 3.05 to 3.43 Å and 2 Ca at 3.33 Å [cuboctahedron]", "Mg3": "10 Mg at 3.11 to 3.43 Å and 2 Ca at 3.30 Å [cuboctahedron]"}, "lowest_mixture_of_other_formulas": [{"formula": "CaMg2", "space_group": "P6_3/mmc", "share_of_atoms": 0.5, "formation_energy_eV_per_atom": -0.131, "structure_is_from": "the Materials Project"}, {"formula": "Mg", "share_of_atoms": 0.5}], "energy_above_that_mixture_meV_per_atom": 57}, "structure": {"cell": {"a": 4.832, "b": 12.93, "c": 4.875}, "sites": [["Ca", "2a", 0, 0, 0], ["Mg", "2c", 0.5, 0, 0.5], ["Mg", "4i", 0, 0.3222, 0], ["Mg", "4j", 0, 0.1725, 0.5]], "relaxed_in": "r²SCAN", "before_relaxation": {"source": "a calculated one from the Alexandria database", "space_group": "Cmmm", "cell": {"a": 4.626, "b": 13.731, "c": 4.851}, "sites": [["Ca", "2a", 0, 0, 0], ["Mg", "2c", 0.5, 0, 0.5], ["Mg", "4i", 0, 0.3236, 0], ["Mg", "4j", 0, 0.1702, 0.5]]}}, "notes_on_the_results": {"notes": ["Another structure of this formula, one built by analogy with a form of SrMg₅, in space group P6/mmm, lies 12 meV per atom below the crystal. That structure has a formation energy of −0.020 eV per atom and 26.6 Å³ per atom, and is listed with 6 atoms in its primitive cell. On its own mesh of k-points, that structure's gap is zero in r²SCAN.", "No moments survive from a start with parallel spins."]}, "run_times": {"relaxation_and_ground_state": ["The learned potential PET-MAD, first guess at the structure, which DFT may not use (6 atoms): 12 s on 4 vCPUs (AMD EPYC).", "r²SCAN single point, 4 runs (6 atoms): from 7 s (200 k-points, light settings) to 14 s (560 k-points) on 4 vCPUs (Intel Xeon), summing to 42 s.", "r²SCAN relaxation (6 atoms, 270 k-points, 4 steps): 15 s on 4 vCPUs (Intel Xeon).", "r²SCAN relaxation (6 atoms, 560 k-points, 5 steps): 13 s on 16 vCPUs (Intel Xeon).", "r²SCAN single point with band energies (6 atoms, 288 k-points, bands at 262 k-points): 8 s on 16 vCPUs (Intel Xeon).", "Together these used 10 vCPU-minutes."]}}